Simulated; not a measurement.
{"material": "amorphous Al₀.₉Zr₀.₁O₁.₁₃N₀.₂₈ on GaN", "family": "amorphous insulators on GaN and silicon carbide", "design": {"channel": "GaN", "host": "Al", "guest": "Zr", "share": 0.1, "nitrogen": 0.2}, "what": "one periodic stack of amorphous Al₀.₉Zr₀.₁O₁.₁₃N₀.₂₈ and GaN(0001), with two interfaces", "formula": "Al49Ga120Zr5H18N137O67", "method": "Quenched from the melt with the learned potential PET-MAD, and partly relaxed in r²SCAN with the channel's inner planes held. The barriers use this stack's line-up, HSE06 edges for the channel, and dielectric-dependent PBE0 edges for the vibrating glass. The channel is two mirrored halves, whose backs are capped with hydrogen and face each other across a gap.", "check_against_measurements": {"summary": "Barriers for holes were compared with 18 photoemission values from three groups, mostly of simple oxides on GaN. A change of insulator within one group's values was 0.63 eV off, against 1.03 eV for predicting no change, but among the metal oxides alone it was hardly better than predicting no change. Barriers for electrons failed the same check (1.6 eV off, no better than no change), and oxynitrides, the interface's own dipole and the other properties are unchecked.", "properties": {"barrier for holes": {"bar": "missed, with an error in a change of 0.63 eV, where 0.5 was allowed and predicting no change gives 1.03", "least_change_taken_as_resolved": "0.65 eV"}}, "failed": {"barrier for electrons": "an error in a change of 1.63 eV, against a bar of 0.50 and 1.60 for predicting no change"}}, "known_limit": "Against 12 measured cases on GaN and SiC, ten of this method's conduction edges were within about 0.8 eV, as often high as low. MgO's was about 3 eV too low, and that of an oxide of Al and Ti 1.5 eV too high. So a change in the barrier for electrons between insulators was no better than predicting none.", "caveats": ["By our own rule, a cell is partly crystallised if its cations' strongest Bragg peak is over half a perfect crystal's. Glassy ones have 0.15 to 0.4 of it, and some lie between.", "The hybrid's gaps of these glasses can miss those of real films by about 2 eV either way. Silica's is 9.9 eV against a measured 8.9 (Afanas'ev and Stesmans, 2000), and MgO's barriers on GaN are 2.3 eV for holes and 0.1 for electrons, against a measured 1.2 and 2.8 (Supardan and colleagues, 2019)."], "against_photoemission": "This very pair wasn't compared. In the check's Al₂O₃ on GaN, the insulator's conduction edge over the channel's valence edge is 0.13 eV above the median of 3 series of measurements (whose values span 0.8 eV), and the barrier for holes is within 0.1 eV of the median of 2 series of measurements (whose values span 0.8 eV). Nitrogen moves the valence edge, and this design may miss by another amount.", "quench_ps": 13.8, "partly_crystallised": false, "strongest_bragg_peak_of_the_cations": 0.3, "barriers_ev": {"electrons": 2.167, "holes": 0.527}, "r2scan_gap_at_one_k_point_ev": 0.913, "largest_force_left_ev_angstrom": 0.141, "structure_from_learned_potential": {"lattice_angstrom": [[9.567, 5.524, 0.0], [-9.567, 5.524, 0.0], [0.0, 0.0, 46.082]], "sites_fractional": [["Ga", 0.9992, 0.508, 0.6091], ["Ga", 0.1635, 0.8355, 0.6113], ["Ga", 0.9982, 0.0037, 0.6081], ["Ga", 0.1608, 0.3373, 0.6067], ["Ga", 0.33, 0.6733, 0.6071], ["Ga", 0.3277, 0.1696, 0.6073], ["Ga", 0.5028, 0.5027, 0.6072], ["Ga", 0.6614, 0.8301, 0.6109], ["Ga", 0.5012, 0.0, 0.608], ["Ga", 0.6609, 0.3305, 0.6074], ["Ga", 0.8349, 0.6719, 0.6109], ["Ga", 0.833, 0.1725, 0.6079], ["N", 0.1632, 0.6728, 0.5941], ["N", 0.3315, 0.0017, 0.5971], ["N", 0.1628, 0.1703, 0.5939], ["N", 0.333, 0.5038, 0.5962], ["N", 0.5, 0.8353, 0.5937], ["N", 0.4958, 0.3324, 0.5937], ["N", 0.6697, 0.6693, 0.5946], ["N", 0.8295, 0.0015, 0.5965], ["N", 0.6649, 0.1672, 0.594], ["N", 0.8275, 0.5014, 0.5959], ["N", 0.0, 0.8368, 0.5956], ["N", 0.9969, 0.3395, 0.5937], ["Ga", 0.1658, 0.6677, 0.5523], ["Ga", 0.3327, 0.9992, 0.5531], ["Ga", 0.1659, 0.1668, 0.5518], ["Ga", 0.3337, 0.5008, 0.5525], ["Ga", 0.5009, 0.8337, 0.5521], ["Ga", 0.4998, 0.3332, 0.5518], ["Ga", 0.6682, 0.6678, 0.5526], ["Ga", 0.8322, 0.9996, 0.5531], ["Ga", 0.6665, 0.1666, 0.552], ["Ga", 0.8328, 0.5007, 0.553], ["Ga", 0.0001, 0.8331, 0.5529], ["Ga", 0.9992, 0.3343, 0.5519], ["N", 0.0, 0.5, 0.5386], ["N", 0.1667, 0.8333, 0.5386], ["N", 0.0, 0.0, 0.5386], ["N", 0.1667, 0.3333, 0.5386], ["N", 0.3333, 0.6667, 0.5386], ["N", 0.3333, 0.1667, 0.5386], ["N", 0.5, 0.5, 0.5386], ["N", 0.6667, 0.8333, 0.5386], ["N", 0.5, 0.0, 0.5386], ["N", 0.6667, 0.3333, 0.5386], ["N", 0.8333, 0.6667, 0.5386], ["N", 0.8333, 0.1667, 0.5386], ["Ga", 0.0, 0.5, 0.4961], ["Ga", 0.1667, 0.8333, 0.4961], ["Ga", 0.0, 0.0, 0.4961], ["Ga", 0.1667, 0.3333, 0.4961], ["Ga", 0.3333, 0.6667, 0.4961], ["Ga", 0.3333, 0.1667, 0.4961], ["Ga", 0.5, 0.5, 0.4961], ["Ga", 0.6667, 0.8333, 0.4961], ["Ga", 0.5, 0.0, 0.4961], ["Ga", 0.6667, 0.3333, 0.4961], ["Ga", 0.8333, 0.6667, 0.4961], ["Ga", 0.8333, 0.1667, 0.4961], ["N", 0.1667, 0.6667, 0.4822], ["N", 0.3333, 1.0, 0.4822], ["N", 0.1667, 0.1667, 0.4822], ["N", 0.3333, 0.5, 0.4822], ["N", 0.5, 0.8333, 0.4822], ["N", 0.5, 0.3333, 0.4822], ["N", 0.6667, 0.6667, 0.4822], ["N", 0.8333, 1.0, 0.4822], ["N", 0.6667, 0.1667, 0.4822], ["N", 0.8333, 0.5, 0.4822], ["N", 0.0, 0.8333, 0.4822], ["N", 1.0, 0.3333, 0.4822], ["Ga", 0.1667, 0.6667, 0.4398], ["Ga", 0.3333, 1.0, 0.4398], ["Ga", 0.1667, 0.1667, 0.4398], ["Ga", 0.3333, 0.5, 0.4398], ["Ga", 0.5, 0.8333, 0.4398], ["Ga", 0.5, 0.3333, 0.4398], ["Ga", 0.6667, 0.6667, 0.4398], ["Ga", 0.8333, 1.0, 0.4398], ["Ga", 0.6667, 0.1667, 0.4398], ["Ga", 0.8333, 0.5, 0.4398], ["Ga", 0.0, 0.8333, 0.4398], ["Ga", 1.0, 0.3333, 0.4398], ["N", 0.0, 0.5, 0.4259], ["N", 0.1667, 0.8333, 0.4259], ["N", 0.0, 0.0, 0.4259], ["N", 0.1667, 0.3333, 0.4259], ["N", 0.3333, 0.6667, 0.4259], ["N", 0.3333, 0.1667, 0.4259], ["N", 0.5, 0.5, 0.4259], ["N", 0.6667, 0.8333, 0.4259], ["N", 0.5, 0.0, 0.4259], ["N", 0.6667, 0.3333, 0.4259], ["N", 0.8333, 0.6667, 0.4259], ["N", 0.8333, 0.1667, 0.4259], ["Ga", 0.0, 0.5, 0.3834], ["Ga", 0.1667, 0.8333, 0.3834], ["Ga", 0.0, 0.0, 0.3834], ["Ga", 0.1667, 0.3333, 0.3834], ["Ga", 0.3333, 0.6667, 0.3834], ["Ga", 0.3333, 0.1667, 0.3834], ["Ga", 0.5, 0.5, 0.3834], ["Ga", 0.6667, 0.8333, 0.3834], ["Ga", 0.5, 0.0, 0.3834], ["Ga", 0.6667, 0.3333, 0.3834], ["Ga", 0.8333, 0.6667, 0.3834], ["Ga", 0.8333, 0.1667, 0.3834], ["N", 0.1667, 0.6667, 0.3695], ["N", 0.3333, 1.0, 0.3695], ["N", 0.1667, 0.1667, 0.3695], ["N", 0.3333, 0.5, 0.3695], ["N", 0.5, 0.8333, 0.3695], ["N", 0.5, 0.3333, 0.3695], ["N", 0.6667, 0.6667, 0.3695], ["N", 0.8333, 1.0, 0.3695], ["N", 0.6667, 0.1667, 0.3695], ["N", 0.8333, 0.5, 0.3695], ["N", 0.0, 0.8333, 0.3695], ["N", 1.0, 0.3333, 0.3695], ["H", 0.3333, 1.0, 0.3474], ["H", 0.1667, 0.1667, 0.3474], ["H", 0.3333, 0.5, 0.3474], ["H", 0.5, 0.8333, 0.3474], ["H", 0.6667, 0.6667, 0.3474], ["H", 0.6667, 0.1667, 0.3474], ["H", 0.8333, 0.5, 0.3474], ["H", 0.0, 0.8333, 0.3474], ["H", 1.0, 0.3333, 0.3474], ["Ga", 0.0004, 0.4976, 0.0018], ["Ga", 0.1688, 0.8358, 0.0021], ["Ga", 0.0069, 0.9974, 0.0016], ["Ga", 0.1722, 0.3305, 0.0002], ["Ga", 0.3382, 0.6619, 0.9997], ["Ga", 0.3466, 0.168, 0.998], ["Ga", 0.5089, 0.4993, 0.0003], ["Ga", 0.6676, 0.829, 0.9998], ["Ga", 0.4971, 0.9888, 0.0001], ["Ga", 0.6699, 0.3276, 0.9998], ["Ga", 0.8345, 0.665, 0.9984], ["Ga", 0.8365, 0.1649, 0.0023], ["N", 0.1717, 0.6656, 0.0129], ["N", 0.3371, 0.0007, 0.0146], ["N", 0.1751, 0.1654, 0.0132], ["N", 0.3371, 0.4962, 0.0137], ["N", 0.5016, 0.8264, 0.0146], ["N", 0.5063, 0.3326, 0.0144], ["N", 0.6706, 0.6666, 0.0145], ["N", 0.837, 0.9971, 0.0136], ["N", 0.6665, 0.1587, 0.0141], ["N", 0.8331, 0.4975, 0.0143], ["N", 0.9994, 0.8296, 0.0149], ["N", 0.0059, 0.3319, 0.0139], ["Ga", 0.168, 0.6668, 0.0562], ["Ga", 0.3343, 0.0012, 0.0565], ["Ga", 0.1687, 0.1667, 0.056], ["Ga", 0.3343, 0.4998, 0.0562], ["Ga", 0.5004, 0.8326, 0.0566], ["Ga", 0.5006, 0.333, 0.0563], ["Ga", 0.6675, 0.6667, 0.0563], ["Ga", 0.8333, 0.9989, 0.0564], ["Ga", 0.666, 0.1658, 0.0564], ["Ga", 0.8323, 0.5, 0.0563], ["Ga", 0.999, 0.8322, 0.0568], ["Ga", 0.0012, 0.3333, 0.0567], ["N", 0.0, 0.5, 0.0702], ["N", 0.1667, 0.8333, 0.0702], ["N", 0.0, 0.0, 0.0702], ["N", 0.1667, 0.3333, 0.0702], ["N", 0.3333, 0.6667, 0.0702], ["N", 0.3333, 0.1667, 0.0702], ["N", 0.5, 0.5, 0.0702], ["N", 0.6667, 0.8333, 0.0702], ["N", 0.5, 0.0, 0.0702], ["N", 0.6667, 0.3333, 0.0702], ["N", 0.8333, 0.6667, 0.0702], ["N", 0.8333, 0.1667, 0.0702], ["Ga", 0.0, 0.5, 0.1127], ["Ga", 0.1667, 0.8333, 0.1127], ["Ga", 0.0, 0.0, 0.1127], ["Ga", 0.1667, 0.3333, 0.1127], ["Ga", 0.3333, 0.6667, 0.1127], ["Ga", 0.3333, 0.1667, 0.1127], ["Ga", 0.5, 0.5, 0.1127], ["Ga", 0.6667, 0.8333, 0.1127], ["Ga", 0.5, 0.0, 0.1127], ["Ga", 0.6667, 0.3333, 0.1127], ["Ga", 0.8333, 0.6667, 0.1127], ["Ga", 0.8333, 0.1667, 0.1127], ["N", 0.1667, 0.6667, 0.1266], ["N", 0.3333, 1.0, 0.1266], ["N", 0.1667, 0.1667, 0.1266], ["N", 0.3333, 0.5, 0.1266], ["N", 0.5, 0.8333, 0.1266], ["N", 0.5, 0.3333, 0.1266], ["N", 0.6667, 0.6667, 0.1266], ["N", 0.8333, 1.0, 0.1266], ["N", 0.6667, 0.1667, 0.1266], ["N", 0.8333, 0.5, 0.1266], ["N", 0.0, 0.8333, 0.1266], ["N", 1.0, 0.3333, 0.1266], ["Ga", 0.1667, 0.6667, 0.1691], ["Ga", 0.3333, 1.0, 0.1691], ["Ga", 0.1667, 0.1667, 0.1691], ["Ga", 0.3333, 0.5, 0.1691], ["Ga", 0.5, 0.8333, 0.1691], ["Ga", 0.5, 0.3333, 0.1691], ["Ga", 0.6667, 0.6667, 0.1691], ["Ga", 0.8333, 1.0, 0.1691], ["Ga", 0.6667, 0.1667, 0.1691], ["Ga", 0.8333, 0.5, 0.1691], ["Ga", 0.0, 0.8333, 0.1691], ["Ga", 1.0, 0.3333, 0.1691], ["N", 0.0, 0.5, 0.183], ["N", 0.1667, 0.8333, 0.183], ["N", 0.0, 0.0, 0.183], ["N", 0.1667, 0.3333, 0.183], ["N", 0.3333, 0.6667, 0.183], ["N", 0.3333, 0.1667, 0.183], ["N", 0.5, 0.5, 0.183], ["N", 0.6667, 0.8333, 0.183], ["N", 0.5, 0.0, 0.183], ["N", 0.6667, 0.3333, 0.183], ["N", 0.8333, 0.6667, 0.183], ["N", 0.8333, 0.1667, 0.183], ["Ga", 0.0, 0.5, 0.2254], ["Ga", 0.1667, 0.8333, 0.2254], ["Ga", 0.0, 0.0, 0.2254], ["Ga", 0.1667, 0.3333, 0.2254], ["Ga", 0.3333, 0.6667, 0.2254], ["Ga", 0.3333, 0.1667, 0.2254], ["Ga", 0.5, 0.5, 0.2254], ["Ga", 0.6667, 0.8333, 0.2254], ["Ga", 0.5, 0.0, 0.2254], ["Ga", 0.6667, 0.3333, 0.2254], ["Ga", 0.8333, 0.6667, 0.2254], ["Ga", 0.8333, 0.1667, 0.2254], ["N", 0.1667, 0.6667, 0.2393], ["N", 0.3333, 1.0, 0.2393], ["N", 0.1667, 0.1667, 0.2393], ["N", 0.3333, 0.5, 0.2393], ["N", 0.5, 0.8333, 0.2393], ["N", 0.5, 0.3333, 0.2393], ["N", 0.6667, 0.6667, 0.2393], ["N", 0.8333, 1.0, 0.2393], ["N", 0.6667, 0.1667, 0.2393], ["N", 0.8333, 0.5, 0.2393], ["N", 0.0, 0.8333, 0.2393], ["N", 1.0, 0.3333, 0.2393], ["H", 0.3333, 1.0, 0.2615], ["H", 0.1667, 0.1667, 0.2615], ["H", 0.3333, 0.5, 0.2615], ["H", 0.5, 0.8333, 0.2615], ["H", 0.6667, 0.6667, 0.2615], ["H", 0.6667, 0.1667, 0.2615], ["H", 0.8333, 0.5, 0.2615], ["H", 0.0, 0.8333, 0.2615], ["H", 1.0, 0.3333, 0.2615], ["Zr", 0.2059, 0.728, 0.6798], ["O", 0.2901, 0.1984, 0.8092], ["O", 0.6327, 0.6657, 0.9056], ["O", 0.6658, 0.1427, 0.7], ["O", 0.9284, 0.9076, 0.8145], ["O", 0.8083, 0.8765, 0.7608], ["Al", 0.3568, 0.4906, 0.762], ["Al", 0.6266, 0.8429, 0.7614], ["O", 0.862, 0.9964, 0.912], ["Al", 0.639, 0.4665, 0.7152], ["O", 0.5471, 0.8307, 0.7971], ["O", 0.015, 0.0347, 0.9607], ["O", 0.1434, 0.8413, 0.6532], ["O", 0.7769, 0.6607, 0.7996], ["Zr", 0.1651, 0.3253, 0.8859], ["Al", 0.8517, 0.0964, 0.8817], ["O", 0.0228, 0.634, 0.7002], ["O", 0.3224, 0.6502, 0.8382], ["O", 0.1595, 0.5024, 0.8946], ["O", 0.7981, 0.3967, 0.8603], ["Al", 0.4619, 0.9407, 0.7866], ["O", 0.9724, 0.4852, 0.9622], ["Al", 0.6196, 0.3222, 0.8707], ["Al", 0.8973, 0.5687, 0.6704], ["Zr", 0.8298, 0.3153, 0.9368], ["O", 0.691, 0.8698, 0.715], ["Al", 0.5195, 0.1177, 0.9406], ["O", 0.7155, 0.5024, 0.7483], ["N", 0.3722, 0.5085, 0.8018], ["O", 0.8321, 0.2131, 0.648], ["O", 0.0543, 0.8325, 0.7634], ["N", 0.6236, 0.7848, 0.6502], ["O", 0.0429, 0.8325, 0.9075], ["O", 0.362, 0.4421, 0.9072], ["O", 0.0013, 0.3752, 0.7001], ["O", 0.3942, 0.0166, 0.9116], ["Al", 0.0754, 0.2884, 0.7215], ["O", 0.4058, 0.3626, 0.7509], ["N", 0.461, 0.9482, 0.96], ["Al", 0.9204, 0.4637, 0.7215], ["Al", 0.6776, 0.6745, 0.9438], ["N", 0.8344, 0.6756, 0.9573], ["Al", 0.2685, 0.6896, 0.8941], ["N", 0.6746, 0.839, 0.9572], ["O", 0.8328, 0.4457, 0.7991], ["O", 0.2059, 0.7239, 0.9261], ["Al", 0.7386, 0.1316, 0.7322], ["O", 0.8489, 0.1629, 0.9608], ["Al", 0.1954, 0.4682, 0.8222], ["O", 0.1423, 0.1402, 0.9093], ["O", 0.9302, 0.2693, 0.8962], ["Al", 0.9993, 0.8674, 0.6688], ["O", 0.3274, 0.7242, 0.6452], ["Al", 0.6647, 0.1608, 0.664], ["N", 0.4127, 0.7687, 0.6991], ["Al", 0.9939, 0.356, 0.662], ["O", 0.2604, 0.8862, 0.7127], ["Al", 0.901, 0.8178, 0.7811], ["N", 0.363, 0.1815, 0.9556], ["Al", 0.4889, 0.32, 0.6616], ["O", 0.2403, 0.3698, 0.8476], ["Zr", 0.9944, 0.6664, 0.9378], ["O", 0.3197, 0.209, 0.6474], ["Al", 0.3936, 0.2218, 0.7755], ["Zr", 0.3801, 0.0987, 0.8325], ["O", 0.1744, 0.9853, 0.8493], ["O", 0.2073, 0.3332, 0.9584], ["O", 0.0994, 0.6808, 0.8086], ["O", 0.0231, 0.5579, 0.7536], ["Al", 0.4966, 0.8293, 0.6624], ["O", 0.7759, 0.4525, 0.6964], ["Al", 0.1453, 0.9376, 0.7304], ["Al", 0.5326, 0.3554, 0.9441], ["O", 0.0022, 0.1424, 0.8598], ["O", 0.3088, 0.816, 0.7644], ["O", 0.2792, 0.1053, 0.7444], ["Al", 0.1248, 0.7186, 0.7712], ["Al", 0.8011, 0.7429, 0.8363], ["O", 0.1891, 0.7589, 0.869], ["Al", 0.9996, 0.9652, 0.9029], ["N", 0.8458, 0.6917, 0.6539], ["O", 0.1968, 0.4183, 0.7442], ["Al", 0.4081, 0.8807, 0.7298], ["N", 0.465, 0.8044, 0.9011], ["Al", 0.8421, 0.0053, 0.9496], ["O", 0.1486, 0.8503, 0.9628], ["Al", 0.4077, 0.3819, 0.8219], ["Al", 0.1584, 0.1882, 0.6632], ["Al", 0.0363, 0.0227, 0.8409], ["O", 0.4845, 0.3163, 0.6997], ["O", 0.6087, 0.6008, 0.6991], ["O", 0.9162, 0.6741, 0.8484], ["Al", 0.0596, 0.813, 0.8684], ["O", 0.0473, 0.487, 0.8461], ["Al", 0.5395, 0.7097, 0.7117], ["Al", 0.4836, 0.6807, 0.8203], ["N", 0.4919, 0.3668, 0.8554], ["Al", 0.2909, 0.8945, 0.9392], ["O", 0.9056, 0.1254, 0.729], ["O", 0.6597, 0.1421, 0.9154], ["O", 0.6798, 0.9806, 0.8722], ["Al", 0.2388, 0.7458, 0.8332], ["N", 0.5237, 0.5065, 0.9584], ["O", 0.3715, 0.647, 0.9586], ["O", 0.0303, 0.0198, 0.6485], ["Al", 0.3588, 0.4889, 0.9447], ["O", 0.931, 0.8889, 0.8681], ["N", 0.0098, 0.5206, 0.6496], ["Al", 0.1914, 0.1665, 0.9466], ["O", 0.1182, 0.3117, 0.6466], ["N", 0.178, 0.2305, 0.7003], ["O", 0.535, 0.135, 0.8631], ["Al", 0.7049, 0.4868, 0.7852], ["Al", 0.8683, 0.9482, 0.7237], ["O", 0.6118, 0.2765, 0.6474], ["O", 0.5366, 0.3692, 0.7971], ["O", 0.5383, 0.9981, 0.6481], ["Al", 0.5387, 0.0098, 0.8894], ["Al", 0.5247, 0.4898, 0.8865], ["O", 0.4494, 0.1027, 0.79], ["Al", 0.6638, 0.6546, 0.6624], ["O", 0.5438, 0.4869, 0.6464], ["N", 0.618, 0.699, 0.8481], ["N", 0.9994, 0.9126, 0.7071], ["Al", 0.9438, 0.4058, 0.7769], ["O", 0.8347, 0.3085, 0.747], ["O", 0.9099, 0.4947, 0.9105], ["N", 0.6524, 0.2949, 0.9586], ["O", 0.4967, 0.6632, 0.7486], ["Al", 0.4999, 0.8163, 0.9427], ["Al", 0.6078, 0.7895, 0.881], ["O", 0.5896, 0.3861, 0.9068], ["O", 0.3732, 0.9116, 0.8233], ["Al", 0.9233, 0.529, 0.8312], ["Al", 0.9625, 0.4336, 0.8798], ["O", 0.0591, 0.3836, 0.7974], ["Al", 0.3237, 0.2528, 0.7208], ["N", 0.5785, 0.9836, 0.7519]]}, "structure_after_r2scan": {"lattice_angstrom": [[9.567, 5.524, 0.0], [-9.567, 5.524, 0.0], [0.0, 0.0, 46.082]], "sites_fractional": [["Ga", 1.0, 0.5071, 0.6093], ["Ga", 0.1641, 0.8349, 0.6114], ["Ga", 0.9988, 0.0032, 0.6082], ["Ga", 0.1609, 0.3362, 0.6069], ["Ga", 0.3304, 0.6732, 0.6073], ["Ga", 0.3281, 0.1693, 0.6074], ["Ga", 0.5034, 0.5024, 0.6073], ["Ga", 0.6611, 0.8288, 0.6108], ["Ga", 0.5019, 0.9997, 0.6082], ["Ga", 0.6609, 0.3297, 0.6075], ["Ga", 0.8354, 0.6713, 0.6109], ["Ga", 0.8336, 0.1723, 0.6082], ["N", 0.1638, 0.6727, 0.5941], ["N", 0.3322, 0.0015, 0.597], ["N", 0.1634, 0.1699, 0.5938], ["N", 0.3333, 0.5034, 0.5963], ["N", 0.5002, 0.8351, 0.5936], ["N", 0.4962, 0.3321, 0.5937], ["N", 0.67, 0.6683, 0.5944], ["N", 0.8302, 0.0014, 0.5964], ["N", 0.6655, 0.1668, 0.594], ["N", 0.8278, 0.5005, 0.5959], ["N", 0.0007, 0.8365, 0.5955], ["N", 0.9974, 0.3387, 0.5937], ["Ga", 0.1659, 0.6677, 0.5524], ["Ga", 0.3327, 0.9991, 0.5533], ["Ga", 0.166, 0.1668, 0.5519], ["Ga", 0.3336, 0.5008, 0.5528], ["Ga", 0.5009, 0.8338, 0.5522], ["Ga", 0.4998, 0.3332, 0.5519], ["Ga", 0.6683, 0.6677, 0.5527], ["Ga", 0.8323, 0.9997, 0.5533], ["Ga", 0.6666, 0.1665, 0.5521], ["Ga", 0.8327, 0.5007, 0.5532], ["Ga", 0.0001, 0.833, 0.5531], ["Ga", 0.9992, 0.3343, 0.552], ["N", 0.0, 0.5, 0.5386], ["N", 0.1667, 0.8333, 0.5386], ["N", 0.0, 0.0, 0.5386], ["N", 0.1667, 0.3333, 0.5386], ["N", 0.3333, 0.6667, 0.5386], ["N", 0.3333, 0.1667, 0.5386], ["N", 0.5, 0.5, 0.5386], ["N", 0.6667, 0.8333, 0.5386], ["N", 0.5, 0.0, 0.5386], ["N", 0.6667, 0.3333, 0.5386], ["N", 0.8333, 0.6667, 0.5386], ["N", 0.8333, 0.1667, 0.5386], ["Ga", 0.0, 0.5, 0.4961], ["Ga", 0.1667, 0.8333, 0.4961], ["Ga", 0.0, 0.0, 0.4961], ["Ga", 0.1667, 0.3333, 0.4961], ["Ga", 0.3333, 0.6667, 0.4961], ["Ga", 0.3333, 0.1667, 0.4961], ["Ga", 0.5, 0.5, 0.4961], ["Ga", 0.6667, 0.8333, 0.4961], ["Ga", 0.5, 0.0, 0.4961], ["Ga", 0.6667, 0.3333, 0.4961], ["Ga", 0.8333, 0.6667, 0.4961], ["Ga", 0.8333, 0.1667, 0.4961], ["N", 0.1667, 0.6667, 0.4822], ["N", 0.3333, 1.0, 0.4822], ["N", 0.1667, 0.1667, 0.4822], ["N", 0.3333, 0.5, 0.4822], ["N", 0.5, 0.8333, 0.4822], ["N", 0.5, 0.3333, 0.4822], ["N", 0.6667, 0.6667, 0.4822], ["N", 0.8333, 1.0, 0.4822], ["N", 0.6667, 0.1667, 0.4822], ["N", 0.8333, 0.5, 0.4822], ["N", 0.0, 0.8333, 0.4822], ["N", 1.0, 0.3333, 0.4822], ["Ga", 0.1667, 0.6667, 0.4398], ["Ga", 0.3333, 1.0, 0.4398], ["Ga", 0.1667, 0.1667, 0.4398], ["Ga", 0.3333, 0.5, 0.4398], ["Ga", 0.5, 0.8333, 0.4398], ["Ga", 0.5, 0.3333, 0.4398], ["Ga", 0.6667, 0.6667, 0.4398], ["Ga", 0.8333, 1.0, 0.4398], ["Ga", 0.6667, 0.1667, 0.4398], ["Ga", 0.8333, 0.5, 0.4398], ["Ga", 0.0, 0.8333, 0.4398], ["Ga", 1.0, 0.3333, 0.4398], ["N", 0.0, 0.5, 0.4259], ["N", 0.1667, 0.8333, 0.4259], ["N", 0.0, 0.0, 0.4259], ["N", 0.1667, 0.3333, 0.4259], ["N", 0.3333, 0.6667, 0.4259], ["N", 0.3333, 0.1667, 0.4259], ["N", 0.5, 0.5, 0.4259], ["N", 0.6667, 0.8333, 0.4259], ["N", 0.5, 0.0, 0.4259], ["N", 0.6667, 0.3333, 0.4259], ["N", 0.8333, 0.6667, 0.4259], ["N", 0.8333, 0.1667, 0.4259], ["Ga", 0.0, 0.5, 0.3834], ["Ga", 0.1667, 0.8333, 0.3834], ["Ga", 0.0, 0.0, 0.3834], ["Ga", 0.1667, 0.3333, 0.3834], ["Ga", 0.3333, 0.6667, 0.3834], ["Ga", 0.3333, 0.1667, 0.3834], ["Ga", 0.5, 0.5, 0.3834], ["Ga", 0.6667, 0.8333, 0.3834], ["Ga", 0.5, 0.0, 0.3834], ["Ga", 0.6667, 0.3333, 0.3834], ["Ga", 0.8333, 0.6667, 0.3834], ["Ga", 0.8333, 0.1667, 0.3834], ["N", 0.1667, 0.6667, 0.3695], ["N", 0.3333, 1.0, 0.3695], ["N", 0.1667, 0.1667, 0.3695], ["N", 0.3333, 0.5, 0.3695], ["N", 0.5, 0.8333, 0.3695], ["N", 0.5, 0.3333, 0.3695], ["N", 0.6667, 0.6667, 0.3695], ["N", 0.8333, 1.0, 0.3695], ["N", 0.6667, 0.1667, 0.3695], ["N", 0.8333, 0.5, 0.3695], ["N", 0.0, 0.8333, 0.3695], ["N", 1.0, 0.3333, 0.3695], ["H", 0.3333, 1.0, 0.3474], ["H", 0.1667, 0.1667, 0.3474], ["H", 0.3333, 0.5, 0.3474], ["H", 0.5, 0.8333, 0.3474], ["H", 0.6667, 0.6667, 0.3474], ["H", 0.6667, 0.1667, 0.3474], ["H", 0.8333, 0.5, 0.3474], ["H", 0.0, 0.8333, 0.3474], ["H", 1.0, 0.3333, 0.3474], ["Ga", 0.9983, 0.4981, 0.0015], ["Ga", 0.1672, 0.8366, 0.0021], ["Ga", 0.0046, 0.9976, 0.0014], ["Ga", 0.1704, 0.3309, 0.0003], ["Ga", 0.3364, 0.6622, 0.9997], ["Ga", 0.3439, 0.1681, 0.998], ["Ga", 0.5067, 0.4997, 0.0001], ["Ga", 0.6654, 0.8293, 0.9995], ["Ga", 0.4949, 0.9889, 0.0001], ["Ga", 0.6677, 0.3276, 0.9996], ["Ga", 0.8322, 0.6654, 0.9982], ["Ga", 0.8347, 0.1656, 0.002], ["N", 0.17, 0.666, 0.0128], ["N", 0.3356, 0.0012, 0.0147], ["N", 0.1726, 0.1656, 0.0134], ["N", 0.3355, 0.4967, 0.0138], ["N", 0.4998, 0.8265, 0.0146], ["N", 0.5044, 0.333, 0.0144], ["N", 0.6686, 0.667, 0.0144], ["N", 0.8352, 0.9977, 0.0136], ["N", 0.6652, 0.1591, 0.0141], ["N", 0.8313, 0.4978, 0.0142], ["N", 0.9976, 0.8303, 0.0149], ["N", 0.0042, 0.3324, 0.0138], ["Ga", 0.1678, 0.6668, 0.0561], ["Ga", 0.3342, 0.0013, 0.0565], ["Ga", 0.1684, 0.1667, 0.056], ["Ga", 0.3342, 0.4999, 0.0562], ["Ga", 0.5002, 0.8326, 0.0565], ["Ga", 0.5005, 0.3332, 0.0562], ["Ga", 0.6673, 0.6668, 0.0562], ["Ga", 0.8331, 0.999, 0.0563], ["Ga", 0.6658, 0.1658, 0.0563], ["Ga", 0.832, 0.5, 0.0561], ["Ga", 0.9986, 0.8322, 0.0567], ["Ga", 0.001, 0.3334, 0.0565], ["N", 0.0, 0.5, 0.0702], ["N", 0.1667, 0.8333, 0.0702], ["N", 0.0, 0.0, 0.0702], ["N", 0.1667, 0.3333, 0.0702], ["N", 0.3333, 0.6667, 0.0702], ["N", 0.3333, 0.1667, 0.0702], ["N", 0.5, 0.5, 0.0702], ["N", 0.6667, 0.8333, 0.0702], ["N", 0.5, 0.0, 0.0702], ["N", 0.6667, 0.3333, 0.0702], ["N", 0.8333, 0.6667, 0.0702], ["N", 0.8333, 0.1667, 0.0702], ["Ga", 0.0, 0.5, 0.1127], ["Ga", 0.1667, 0.8333, 0.1127], ["Ga", 0.0, 0.0, 0.1127], ["Ga", 0.1667, 0.3333, 0.1127], ["Ga", 0.3333, 0.6667, 0.1127], ["Ga", 0.3333, 0.1667, 0.1127], ["Ga", 0.5, 0.5, 0.1127], ["Ga", 0.6667, 0.8333, 0.1127], ["Ga", 0.5, 0.0, 0.1127], ["Ga", 0.6667, 0.3333, 0.1127], ["Ga", 0.8333, 0.6667, 0.1127], ["Ga", 0.8333, 0.1667, 0.1127], ["N", 0.1667, 0.6667, 0.1266], ["N", 0.3333, 1.0, 0.1266], ["N", 0.1667, 0.1667, 0.1266], ["N", 0.3333, 0.5, 0.1266], ["N", 0.5, 0.8333, 0.1266], ["N", 0.5, 0.3333, 0.1266], ["N", 0.6667, 0.6667, 0.1266], ["N", 0.8333, 1.0, 0.1266], ["N", 0.6667, 0.1667, 0.1266], ["N", 0.8333, 0.5, 0.1266], ["N", 0.0, 0.8333, 0.1266], ["N", 1.0, 0.3333, 0.1266], ["Ga", 0.1667, 0.6667, 0.1691], ["Ga", 0.3333, 1.0, 0.1691], ["Ga", 0.1667, 0.1667, 0.1691], ["Ga", 0.3333, 0.5, 0.1691], ["Ga", 0.5, 0.8333, 0.1691], ["Ga", 0.5, 0.3333, 0.1691], ["Ga", 0.6667, 0.6667, 0.1691], ["Ga", 0.8333, 1.0, 0.1691], ["Ga", 0.6667, 0.1667, 0.1691], ["Ga", 0.8333, 0.5, 0.1691], ["Ga", 0.0, 0.8333, 0.1691], ["Ga", 1.0, 0.3333, 0.1691], ["N", 0.0, 0.5, 0.183], ["N", 0.1667, 0.8333, 0.183], ["N", 0.0, 0.0, 0.183], ["N", 0.1667, 0.3333, 0.183], ["N", 0.3333, 0.6667, 0.183], ["N", 0.3333, 0.1667, 0.183], ["N", 0.5, 0.5, 0.183], ["N", 0.6667, 0.8333, 0.183], ["N", 0.5, 0.0, 0.183], ["N", 0.6667, 0.3333, 0.183], ["N", 0.8333, 0.6667, 0.183], ["N", 0.8333, 0.1667, 0.183], ["Ga", 0.0, 0.5, 0.2254], ["Ga", 0.1667, 0.8333, 0.2254], ["Ga", 0.0, 0.0, 0.2254], ["Ga", 0.1667, 0.3333, 0.2254], ["Ga", 0.3333, 0.6667, 0.2254], ["Ga", 0.3333, 0.1667, 0.2254], ["Ga", 0.5, 0.5, 0.2254], ["Ga", 0.6667, 0.8333, 0.2254], ["Ga", 0.5, 0.0, 0.2254], ["Ga", 0.6667, 0.3333, 0.2254], ["Ga", 0.8333, 0.6667, 0.2254], ["Ga", 0.8333, 0.1667, 0.2254], ["N", 0.1667, 0.6667, 0.2393], ["N", 0.3333, 1.0, 0.2393], ["N", 0.1667, 0.1667, 0.2393], ["N", 0.3333, 0.5, 0.2393], ["N", 0.5, 0.8333, 0.2393], ["N", 0.5, 0.3333, 0.2393], ["N", 0.6667, 0.6667, 0.2393], ["N", 0.8333, 1.0, 0.2393], ["N", 0.6667, 0.1667, 0.2393], ["N", 0.8333, 0.5, 0.2393], ["N", 0.0, 0.8333, 0.2393], ["N", 1.0, 0.3333, 0.2393], ["H", 0.3333, 1.0, 0.2615], ["H", 0.1667, 0.1667, 0.2615], ["H", 0.3333, 0.5, 0.2615], ["H", 0.5, 0.8333, 0.2615], ["H", 0.6667, 0.6667, 0.2615], ["H", 0.6667, 0.1667, 0.2615], ["H", 0.8333, 0.5, 0.2615], ["H", 0.0, 0.8333, 0.2615], ["H", 1.0, 0.3333, 0.2615], ["Zr", 0.207, 0.7274, 0.6799], ["O", 0.296, 0.2005, 0.8086], ["O", 0.6268, 0.6632, 0.9052], ["O", 0.6672, 0.144, 0.7001], ["O", 0.9266, 0.9077, 0.8141], ["O", 0.8072, 0.8763, 0.7604], ["Al", 0.3599, 0.4904, 0.7617], ["Al", 0.6261, 0.8433, 0.7615], ["O", 0.8592, 0.9986, 0.9118], ["Al", 0.6401, 0.4652, 0.715], ["O", 0.5448, 0.8305, 0.7967], ["O", 0.0113, 0.036, 0.9607], ["O", 0.1434, 0.8401, 0.653], ["O", 0.7779, 0.6603, 0.7991], ["Zr", 0.1604, 0.3259, 0.8852], ["Al", 0.8467, 0.0976, 0.8815], ["O", 0.0227, 0.6335, 0.7002], ["O", 0.3196, 0.6483, 0.8372], ["O", 0.1558, 0.5034, 0.8948], ["O", 0.794, 0.3958, 0.8604], ["Al", 0.4607, 0.9388, 0.7864], ["O", 0.9688, 0.4856, 0.9621], ["Al", 0.6155, 0.3213, 0.8704], ["Al", 0.8987, 0.568, 0.6704], ["Zr", 0.8265, 0.3168, 0.9362], ["O", 0.6928, 0.8685, 0.7135], ["Al", 0.5182, 0.1169, 0.9405], ["O", 0.7226, 0.5021, 0.7475], ["N", 0.3762, 0.5079, 0.8015], ["O", 0.8323, 0.2133, 0.648], ["O", 0.0543, 0.8339, 0.7631], ["N", 0.6217, 0.7811, 0.6498], ["O", 0.0399, 0.8341, 0.9075], ["O", 0.3563, 0.4391, 0.9075], ["O", 0.0018, 0.3757, 0.7004], ["O", 0.3915, 0.0163, 0.9118], ["Al", 0.0771, 0.289, 0.7216], ["O", 0.4102, 0.3632, 0.7505], ["N", 0.4574, 0.9473, 0.9601], ["Al", 0.919, 0.4641, 0.7219], ["Al", 0.6742, 0.674, 0.9434], ["N", 0.8307, 0.6753, 0.9572], ["Al", 0.2642, 0.6899, 0.8944], ["N", 0.6712, 0.8391, 0.9571], ["O", 0.8331, 0.4442, 0.7992], ["O", 0.2021, 0.7252, 0.9263], ["Al", 0.7391, 0.1314, 0.7323], ["O", 0.845, 0.1635, 0.9607], ["Al", 0.1994, 0.4671, 0.8212], ["O", 0.1388, 0.141, 0.9092], ["O", 0.9255, 0.2703, 0.896], ["Al", 0.9995, 0.8664, 0.6689], ["O", 0.3288, 0.7256, 0.6451], ["Al", 0.6654, 0.1615, 0.6642], ["N", 0.4125, 0.7667, 0.699], ["Al", 0.9946, 0.3553, 0.6625], ["O", 0.2612, 0.8858, 0.7122], ["Al", 0.9005, 0.8181, 0.7809], ["N", 0.3585, 0.1813, 0.9558], ["Al", 0.4885, 0.3189, 0.6617], ["O", 0.236, 0.3694, 0.8477], ["Zr", 0.9914, 0.6675, 0.9375], ["O", 0.3197, 0.2083, 0.6473], ["Al", 0.3979, 0.2212, 0.7751], ["Zr", 0.3757, 0.0937, 0.832], ["O", 0.1699, 0.9851, 0.8491], ["O", 0.2043, 0.3334, 0.9589], ["O", 0.0945, 0.6822, 0.8085], ["O", 0.023, 0.5582, 0.7538], ["Al", 0.4982, 0.8294, 0.6627], ["O", 0.7755, 0.4507, 0.6957], ["Al", 0.1454, 0.938, 0.7301], ["Al", 0.5273, 0.3531, 0.9443], ["O", 0.9967, 0.1415, 0.8596], ["O", 0.3074, 0.8145, 0.764], ["O", 0.2814, 0.1051, 0.7441], ["Al", 0.1237, 0.7197, 0.7712], ["Al", 0.7977, 0.7427, 0.8359], ["O", 0.1864, 0.7596, 0.8691], ["Al", 0.9965, 0.9669, 0.9027], ["N", 0.8467, 0.6909, 0.6536], ["O", 0.1994, 0.4187, 0.7442], ["Al", 0.4082, 0.879, 0.7297], ["N", 0.4613, 0.8039, 0.9011], ["Al", 0.8386, 0.0062, 0.9494], ["O", 0.1453, 0.8515, 0.9631], ["Al", 0.4167, 0.3841, 0.8209], ["Al", 0.1583, 0.1868, 0.6636], ["Al", 0.03, 0.0207, 0.841], ["O", 0.4857, 0.3145, 0.6996], ["O", 0.6075, 0.5977, 0.699], ["O", 0.9122, 0.6739, 0.8486], ["Al", 0.056, 0.8128, 0.8683], ["O", 0.045, 0.4907, 0.8461], ["Al", 0.5406, 0.7089, 0.7117], ["Al", 0.4837, 0.6816, 0.82], ["N", 0.4936, 0.3727, 0.8554], ["Al", 0.2873, 0.896, 0.9394], ["O", 0.9063, 0.125, 0.7287], ["O", 0.6568, 0.1413, 0.9154], ["O", 0.6753, 0.9814, 0.8723], ["Al", 0.2326, 0.741, 0.8333], ["N", 0.5202, 0.5061, 0.9584], ["O", 0.3688, 0.6466, 0.9587], ["O", 0.0309, 0.0187, 0.6483], ["Al", 0.3544, 0.4883, 0.9446], ["O", 0.9274, 0.8885, 0.8681], ["N", 0.0116, 0.52, 0.6496], ["Al", 0.1876, 0.1673, 0.9463], ["O", 0.1168, 0.3092, 0.6466], ["N", 0.1819, 0.2351, 0.7002], ["O", 0.5293, 0.1336, 0.8629], ["Al", 0.7092, 0.4876, 0.7845], ["Al", 0.8685, 0.9476, 0.7232], ["O", 0.6106, 0.2747, 0.6471], ["O", 0.5418, 0.3696, 0.7962], ["O", 0.5408, 0.9983, 0.6481], ["Al", 0.5346, 0.0094, 0.8893], ["Al", 0.5188, 0.4849, 0.8874], ["O", 0.4505, 0.1007, 0.7898], ["Al", 0.6645, 0.6534, 0.6626], ["O", 0.5448, 0.4857, 0.6462], ["N", 0.6199, 0.7073, 0.847], ["N", 0.9987, 0.91, 0.7069], ["Al", 0.9452, 0.4061, 0.7771], ["O", 0.8357, 0.3081, 0.7472], ["O", 0.9067, 0.4965, 0.9103], ["N", 0.6485, 0.2931, 0.9586], ["O", 0.499, 0.6637, 0.7485], ["Al", 0.4959, 0.8156, 0.9424], ["Al", 0.6037, 0.789, 0.8803], ["O", 0.583, 0.3812, 0.9072], ["O", 0.3664, 0.907, 0.8229], ["Al", 0.9206, 0.5303, 0.8312], ["Al", 0.9587, 0.4347, 0.8794], ["O", 0.0604, 0.3832, 0.7975], ["Al", 0.3251, 0.2529, 0.7207], ["N", 0.5778, 0.9821, 0.7515]]}, "definitions": "The barrier for holes is the channel's valence edge less the insulator's, and that for electrons is the insulator's conduction edge less the channel's. By our own rule, the glass's valence edge passes over one filled level for every 20 anions, which in oxides usually puts it 0.2 to 0.7 eV under the highest, and with nitrogen can put it further. Its conduction edge passes over up to as many empty levels that are spread over fewer than ten atoms.", "run_times": ["r²SCAN and HSE06 on the channel's crystal (4 atoms): 11 s on 16 vCPUs (Intel Xeon).", "melt, quench and vibrations of the glass with PET-MAD, 6 runs (123 atoms): 1,452 to 2,868 s each on 4 vCPUs (AMD EPYC, Intel Xeon).", "r²SCAN relaxation of the glass in the DFT code, 6 runs (123 atoms): 143 to 448 s each on 16 vCPUs (AMD EPYC, Intel Xeon).", "levels of the glass in the DFT code, once with HSE06 and twice with dielectric-dependent PBE0, 6 runs (123 atoms): 158 to 233 s each on 16 vCPUs (AMD EPYC, Intel Xeon).", "melt and quench of the insulator on the channel with PET-MAD, 10 runs (306 atoms): 778 to 1,897 s each on 16 vCPUs (AMD EPYC, Intel Xeon).", "r²SCAN relaxation of the stack in the DFT code, 10 runs (396 atoms): 290 to 830 s each on 16 vCPUs (AMD EPYC)."]}